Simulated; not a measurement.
{"formula": "Pd6BiSb", "space_group": "P4/mmm", "property": "relaxed structure and formation energy", "method": {"name": "r²SCAN", "program": "dft", "known_error": "On compounds other than oxides and halides in our tests, it missed measured formation enthalpies by 0.06 eV per atom and volumes by 1.6% on average. Its competing phases and elements may have used any of our builds. Put on one zero, their energies agreed within 0.13 meV per atom in nine of ten, but about one magnetic run in fifty ended in another state."}, "notes": ["A learned potential took the relaxation's first steps, and DFT finished it. No distortion of lower symmetry was looked for, except any that an order of spins or orbitals brings, so the crystal may be unstable against one.", "The values with spin–orbit coupling rest on a further run, with no atom moved. All the others leave it out. In our tests on four compounds of Pb, formation energies lay 0.12 eV per atom below measured enthalpies on average without the coupling, and 0.03 below with it.", "The hull is built from a list of measured and predicted phases of these elements, in the same method. Most of those were relaxed by a learned potential and then loosely by DFT, which in a few left the potential's cell as it was.", "In our tests the cohesive energies of 22 transition metals missed by 0.4 eV per atom on average, and a compound carries its elements' errors in proportion.", "Without spin–orbit coupling, which lowers free atoms of Tl, Pb, Bi and Po, the cohesive energy is too high.", "The states at the Fermi level are averaged over about 0.1 eV.", "A label such as Pd1 counts that element's sites, in the structure's order.", "The formation energy is relative to fcc Pd (ferromagnetic in r²SCAN, unlike the real metal; the moments lower that metal by about 10 meV per Pd atom), rhombohedral Bi and rhombohedral Sb.", "Our list of phases has no other structure of this formula, so none was compared."], "structure": {"cell": {"a": 5.764, "c": 4.042}, "sites": [["Pd", "2e", 0, 0.5, 0.5], ["Pd", "4j", 0.2561, 0.2561, 0], ["Bi", "1b", 0, 0, 0.5], ["Sb", "1d", 0.5, 0.5, 0.5]], "relaxed_in": "r²SCAN", "before_relaxation": {"source": "a calculated one from the Alexandria database", "space_group": "P4/mmm", "cell": {"a": 5.824, "c": 4.062}, "sites": [["Pd", "2e", 0, 0.5, 0.5], ["Pd", "4j", 0.2566, 0.2566, 0], ["Bi", "1b", 0, 0, 0.5], ["Sb", "1d", 0.5, 0.5, 0.5]]}}, "values": {"formation_energy_eV_per_atom": -0.278, "energy_above_hull_meV_per_atom": 55, "cohesive_energy_eV_per_atom": 3.96, "band_gap_eV": 0.0, "states_at_fermi_level_per_eV_per_atom": 0.88, "unenhanced_sommerfeld_coefficient_mJ_per_K2_per_mol_of_atoms": 2.09, "density_g_per_cm3": 11.98, "volume_Å3_per_atom": 16.79, "magnetic_order": "none", "formation_energy_with_spin_orbit_eV_per_atom": -0.25, "band_gap_with_spin_orbit_eV": 0.0, "states_at_fermi_level_with_spin_orbit_per_eV_per_atom": 0.79, "dimensions_of_bonding": 3, "is_polar": false, "nearest_neighbours_Å": {"Pd–Pd": 2.81, "Pd–Sb": 2.84, "Pd–Bi": 2.88}, "neighbours": {"Pd1": "8 Pd at 2.87 Å, 2 Bi at 2.88 Å and 2 Sb at 2.88 Å [cuboctahedron]", "Pd2": "8 Pd (2 at 2.81, 4 at 2.87 and 2 at 2.95 Å), 2 Sb at 2.84 Å and 2 Bi at 2.91 Å [cuboctahedron]", "Bi": "12 Pd (4 at 2.88 and 8 at 2.91 Å) [cuboctahedron]", "Sb": "12 Pd (8 at 2.84 and 4 at 2.88 Å) [cuboctahedron]"}, "lowest_mixture_of_other_formulas": [{"formula": "Pd20Sb7", "space_group": "R-3", "share_of_atoms": 0.482, "formation_energy_eV_per_atom": -0.439, "structure_is_from": "the Materials Project"}, {"formula": "Pd3Bi", "space_group": "Pmma", "share_of_atoms": 0.464, "formation_energy_eV_per_atom": -0.239, "structure_is_from": "the Materials Project"}, {"formula": "Pd5Bi", "space_group": "C2/m", "share_of_atoms": 0.054, "formation_energy_eV_per_atom": -0.195, "structure_is_from": "Alexandria"}], "energy_above_that_mixture_meV_per_atom": 55}, "notes_on_the_results": {"notes": ["No lower state came from starting with parallel or opposed spins."]}, "run_times": {"relaxation_and_ground_state": ["The learned potential PET-MAD, first guess at the structure, which DFT may not use (8 atoms): 11 s on 4 vCPUs (AMD EPYC).", "r²SCAN single point, 11 runs: from 10 s (8 atoms, 216 k-points, light settings) to 31 s (8 atoms, 216 k-points, spin-polarised, light settings) on 4 vCPUs, summing to 3.3 min.", "r²SCAN single point, 2 runs (16 atoms, 5×5×5 k-mesh, spin-polarised, light settings): 12 to 16 s each on 16 vCPUs (AMD EPYC).", "r²SCAN relaxation (8 atoms, 300 k-points, 5 steps): 20 s on 4 vCPUs (AMD EPYC).", "r²SCAN single point with band energies (8 atoms, 320 k-points, bands at 163 k-points): 21 s on 4 vCPUs (AMD EPYC).", "r²SCAN single point with density of states (8 atoms, 175 k-points, 1,400-point k-mesh for the density of states): 16 s on 4 vCPUs (AMD EPYC).", "r²SCAN+SOC single point with density of states (8 atoms, 175 k-points, 1,400-point k-mesh for the density of states): 19 s on 16 vCPUs (AMD EPYC).", "Together these used 30 vCPU-minutes."]}}